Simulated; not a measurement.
{"formula": "Pt2Ge", "space_group": "Pnma", "property": "plasma frequency and Fermi velocity", "method": {"name": "r²SCAN", "program": "The DFT code and BoltzTraP2 26.3.1", "known_error": "In our tests on 28 metals, its plasma frequencies missed the measured ones by 13% in the median and were mostly too high, most of all in the magnets Fe and FeSn, at 1.7 and 2.6 times the measured."}, "notes": ["BoltzTraP2 interpolated the bands from 3401 irreducible k-points. The sums over the Fermi surface are at 300 K, without spin–orbit coupling. The plasma frequency is Drude's, unscreened. All electrons are taken to have one mean free path λ, which isn't calculated. Correlations that make electrons heavier are left out."], "values": {"plasma_frequency_eV": 4.52, "rms_fermi_velocity_1e5_m_per_s": 7.53, "resistivity_times_mean_free_path_1e-16_ohm_m2": 18.9, "lowest_plasma_frequency_eV": 4.24, "highest_plasma_frequency_eV": 5.0, "resistivity_times_mean_free_path_along_best_axis_1e-16_ohm_m2": 15.8, "resistivity_times_mean_free_path_along_worst_axis_1e-16_ohm_m2": 21.6}, "structure": {"cell": {"a": 6.64, "b": 3.531, "c": 8.007}, "sites": [["Pt", "4c", 0.0401, 0.25, 0.1458], ["Pt", "4c", 0.115, 0.25, 0.6038], ["Ge", "4c", 0.2466, 0.25, 0.8876]], "relaxed_in": "r²SCAN", "starting_structure": "a calculated one from the Alexandria database"}, "ground_state": {"method": "r²SCAN", "program": "dft", "energy_above_hull_meV_per_atom": 76, "magnetic_order": "none"}, "notes_on_the_results": {"notes": ["The plasma frequency is 5.00 eV along b, 4.29 along a and 4.24 along c, with a root mean square of 4.52. On their own k-mesh, these sums have 0.22 states per eV and atom at the Fermi level.", "The resistivity times λ is 15.8 × 10⁻¹⁶ Ω m² along b, 20.5 along c and 21.6 along a, with a harmonic mean of 18.9.", "The remaining notes are on the crystal's structure and ground state.", "The crystal lies 76 meV per atom above another structure of this formula, one built by analogy with a form of Pt₂Si, in space group I4/mmm."]}, "run_times": {"this_property": ["r²SCAN single point with band energies, 13 runs (12 atoms, 240 k-points): from 10 s (bands at 75 k-points) to 30 s (bands at 851 k-points) on 16 vCPUs (AMD EPYC), summing to 4.8 min.", "BoltzTraP2, band interpolation and Boltzmann transport, 4 runs (12 atoms): from 6 s (6 bands, 75 irreducible k-points) to 14 s (7 bands, 1,260 irreducible k-points) on 4 vCPUs (AMD EPYC), summing to 38 s.", "BoltzTraP2, band interpolation and Boltzmann transport (12 atoms, 7 bands, 3,401 irreducible k-points): 61 s on 32 vCPUs (AMD EPYC).", "Together these used 1.9 vCPU-hours."]}}